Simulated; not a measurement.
{"formula": "Ba4As2O", "space_group": "Cmce", "property": "refractive index and optical absorption", "method": {"name": "r²SCAN+rVV10 by independent particles, moved to HSE06's gap, without excitons, local fields, phonons or spin–orbit coupling", "program": "dft", "known_error": "In our tests on 54 crystals with direct gaps over 1.2 eV, it missed the refractive index measured below the gap by 3% on average, while Abbe numbers were about a quarter too high, and absorption near the edge was often only half the measured."}, "notes": ["The onsets share the error of HSE06's gap. In our tests on 150 semiconductors to which it gave 1 to 4 eV, HSE06 missed the measured gap by 0.3 eV on average, and was up to about 1 eV too narrow in ionic ones.", "Coordinates of k are in the reciprocal axes of the conventional cell."], "caution": "Some of these results are doubtful; see the notes after them.", "values": {"refractive_index_at_long_wavelengths": 2.72, "electronic_permittivity": 7.4, "refractive_index_at_589_nm": 3.28, "refractive_index_at_589_nm_by_polarisation": {"along a": 3.28, "along b": 3.3, "along c": 3.29}, "birefringence_at_long_wavelengths": 0.126, "birefringence_at_589_nm": 0.019, "abbe_number": null, "onset_of_direct_absorption_at_1_per_μm_eV": 1.44, "onset_above_band_gap_eV": 0.06, "onset_of_direct_absorption_at_10_per_μm_eV": 2.21, "direct_absorption_at_589_nm_per_μm": 8.1, "efficiency_of_an_ideal_solar_cell_0.5_μm_thick_by_direct_absorption_percent": 30.9}, "structure": {"cell": {"a": 7.223, "b": 17.069, "c": 7.389}, "sites": [["Ba", "8e", 0.25, 0.0121, 0.25], ["Ba", "8f", 0, 0.1748, 0.9598], ["As", "8f", 0, 0.1357, 0.5145], ["O", "4a", 0, 0, 0]], "relaxed_in": "r²SCAN+rVV10", "starting_structure": "a calculated one from the Alexandria database"}, "ground_state": {"method": "r²SCAN+rVV10", "program": "dft", "energy_above_hull_meV_per_atom": 0, "magnetic_order": "none"}, "notes_on_the_results": {"notes": ["Every transition is moved up by 0.32 eV, which makes the least direct gap 1.38 eV, as in HSE06. That is also its band gap.", "The transition across r²SCAN+rVV10's least direct gap, at the zone-boundary point k = (0, 1, 0), is allowed: its Kane energy 2|p|²/m is 1.07 eV, as a mean over polarisations (3.2 along a, 0.00 along b and 0.00 along c). Another strong transition lies only 0.06 eV higher, and isn't counted.", "Some polarisation reaches 1 per μm at 1.39 eV, and at 1.95 eV all of them do, a spread of 0.55 eV. By axis, it is first reached at 1.39 eV along a, 1.95 eV along b and 1.45 eV along c.", "Up to 8 eV, the mean ε₂, smoothed by 0.1 eV, has peaks of 8.6 at 3.1 eV and 7.6 at 4.9 eV.", "Light of 589 nm lies above the direct gap, so the index there is the real part of a complex one, which we haven't tested and which can change fast with the wavelength. The mean index rises by 0.1878 from 656 to 486 nm, for an Abbe number of 12.2, which doesn't count, since the crystal absorbs at or near those wavelengths.", "Sunlight (AM1.5G) offers 33.7 mA/cm² above the band gap of 1.38 eV, of which a film 500 nm thick on a mirror, with no reflection at its front, absorbs 31.1. With only the radiative loss of a perfect absorber with that gap, a film's efficiency would be 30.9%.", "Spin–orbit coupling, which is left out, narrows the band gap by 0.06 eV, and may move the onsets by as much.", "The remaining notes are on the crystal's structure and ground state.", "At its size, the gap in r²SCAN+rVV10 is typically 20 to 40% too narrow, by our tests, and can be under half the real one."]}, "run_times": {"this_property": ["HSE06 single point with band energies (14 atoms, 36 k-points, bands at 4 k-points): 28 s on 16 vCPUs (AMD EPYC).", "r²SCAN+rVV10 single point with independent-particle optics (14 atoms, 36 k-points, 195 bands, k·p interpolation between the k-points): 1.9 min on 4 vCPUs (AMD EPYC).", "r²SCAN+rVV10 single point with independent-particle optics (14 atoms, 36 k-points, 1 k-point for the optics, 64 empty bands): 45 s on 4 vCPUs (AMD EPYC).", "Together these used 18 vCPU-minutes."]}}